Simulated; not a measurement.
{"formula": "SrIn2Se4", "space_group": "I422", "property": "spin–orbit splittings at the band edges", "method": {"name": "r²SCAN with spin–orbit coupling", "program": "dft", "known_error": "In our tests on 11 semiconductors with no atom heavier than tellurium, r²SCAN's split-off energies were typically 5% under the measured ones (in Carrier and Wei, arXiv:cond-mat/0403409), while its gaps are usually too narrow, and its spin splittings have had only one test against measurement (Sakano et al., arXiv:1205.3005)."}, "notes": ["The bands, and so the gap, were made self-consistent with spin–orbit coupling, with no atom moved.", "Coordinates of k are in the reciprocal axes of the conventional cell.", "The remaining notes are on the crystal's structure and ground state.", "The gap in r²SCAN+rVV10 is typically 20 to 30% too narrow, by our tests."], "caution": "The crystal's structure or ground state is in some doubt; see the notes after the results.", "structure": {"cell": {"a": 7.781, "c": 6.678}, "sites": [["Sr", "2a", 0, 0, 0], ["In", "4c", 0, 0.5, 0], ["Se", "8j", 0.1817, 0.6817, 0.25]], "relaxed_in": "r²SCAN+rVV10", "starting_structure": "a calculated one from the Alexandria database"}, "values": {"r²SCAN_gap_without_the_coupling_eV": 2.25, "r²SCAN_gap_with_the_coupling_eV": 2.2, "valence_top_at": "near k = (0.19, 0.19, 0)", "conduction_bottom_at": "near k = (0, 0, 0.5)", "valence_spin_splitting_meV": 11, "conduction_spin_splitting_meV": 18}, "ground_state": {"method": "r²SCAN+rVV10", "program": "dft", "energy_above_hull_meV_per_atom": 43, "magnetic_order": "none"}, "notes_on_the_results": {"notes": ["Without the coupling, neither edge is a threefold level that lies clear of the other bands, so no split-off energy is given.", "Spins at the valence edge: the band's two branches lie 11 meV apart. The edge is a valley away from the k-points at which time reversal makes them meet, so it has no linear coefficient.", "Spins at the conduction edge: the band's two branches lie 18 meV apart, with their spins along [0 0 1]. The edge is a valley away from the k-points at which time reversal makes them meet, so it has no linear coefficient.", "The remaining notes are on the crystal's structure and ground state.", "The crystal lies 43 meV per atom above another structure of this formula, one from the Materials Project in space group Fddd."]}, "run_times": {"this_property": ["r²SCAN single point, 2 runs (7 atoms): 7 s (45 k-points) and 10 s (192 k-points) on 4 vCPUs (Intel Xeon).", "r²SCAN single point with band energies, 2 runs (7 atoms, 45 k-points): 8 s (bands at 24 k-points) and 9 s (bands at 36 k-points) on 4 vCPUs (Intel Xeon).", "r²SCAN+SOC single point with band energies (7 atoms, 45 k-points, with a search for the band edges over many further k-points): 27 s on 16 vCPUs (AMD EPYC).", "Together these used 9.5 vCPU-minutes."]}}